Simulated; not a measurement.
{"material": "RhSi on InAlAs₂(110)", "family": "semiconductors under one contact", "design": {"semiconductor": "InAlAs2", "face": "(110)", "contact": "RhSi"}, "name": "RhSi on InAlAs₂(110)", "semiconductor": "InAlAs2", "semiconductor_face": "(110)", "contact": "RhSi", "contact_structure": "FeSi type", "contact_space_group": "P2_13", "spin": "none, so any magnetic order is left out", "terminating_element": null, "segregated_element": null, "method": "Periodic cells of alternating semiconductor and contact, each with two interfaces and its own orientation of the contact, which takes the strain. The learned potential PET-MAD chose each cell's endings and arrangement. Our DFT code then relaxed all but the semiconductor's middle in r²SCAN (PAW, 480 eV). A barrier joins r²SCAN's Fermi level to the bulk's HSE06 band edges through the electrostatic potential in that middle, with spin–orbit coupling in the valence edge. It and the interface energy are means of the cell's two interfaces. The interface energy is against the bulk semiconductor and the strained contact, whose strain energy is the learned potential's, at the chemical potentials given, which are in the middle of any range that is left free, and against the pure element for any added atoms. That with no reservoir has each cell at the potentials that favour it least, of those that the two crystals allow with the difference between the two mixed elements held as given. A relaxation has settled once its forces are under 0.12 eV/Å and the next step promises under 0.03 eV, or once they are under 0.35 eV/Å and two steps have gained under 0.03 eV.", "check_against_measurements": {"summary": "The calculated electron barriers were compared with 84 published values, for cleanly laid metals and a few silicides on 16 semiconductors, and their difference between two semiconductors under one contact was 0.42 eV off (root mean square), or 0.38 eV without two partly finished cases. Diamond, SiC, GaN and ZnO were then set aside, as their barriers had been 0.6 to 1.2 eV off in separate checks of changing the contact, and on the other eleven it was 0.30 eV off, against 0.58 eV for predicting none, with barriers that were 0.16 eV too low on average, and nearly 0.4 eV on ZnS, ZnTe and CdTe. The difference between two contacts on one III–V crystal was worse than predicting none, and so was that between two nitrides or other such compounds on Si or Ge. On Ge, counting a later comparison, six of the seven contacts that were calculated under 0.35 eV measure 0.49 to 0.60. The ordered alloys, InAs, GaSb, AlSb, AlP, BP, BAs, BeTe, CdSe, the polar faces of CdS, compound contacts on any of these but Si and Ge, hole barriers, interface energies and the effect of changing the face are unchecked.", "properties": {"electron barrier": {"bar": "missed, with an error in a change of 0.42 eV, against a bar of 0.40 and 1.50 for predicting no change, once two partly finished cases are counted", "least_change_taken_as_resolved": "0.45 eV"}}, "failed": {"a barrier's change between two contacts on one III–V crystal": "an error in a change of 0.22 eV, against a bar of 0.40 and 0.17 for predicting no change", "a barrier's change between two nitrides or other such compounds on Si or Ge": "an error in a change of 0.36 eV, against a bar of 0.40 and 0.26 for predicting no change"}}, "notes": ["arsenic's chemical potential is against its layers as r²SCAN relaxed them, which lie much further apart than in grey arsenic", "every interface is clean and at 0 K; the search lets the outer 3 to 4 Å of each crystal mix, which for a reactive metal can take up most or all of the contact, as that may be only 11 Å thick", "the search is short and can miss the lowest arrangement, and the barriers have no image lowering or band bending", "the k-mesh is shifted to leave out the zone's centre, so states at a band's very edge aren't sampled; a negative barrier means that the Fermi level lies in the band, and its size is rough", "VASP supplied the band edges' small steps from the k-mesh to the true extrema, and the spin–orbit shift", "the two mixed elements' chemical potentials differ as the energies of formation of InAs and AlAs do, or as nearly as the contact allows", "InAlAs₂ is an ordered crystal, which stands for the alloy with equal parts"], "caution": "Some of these results are doubtful; see the notes after them.", "electron_barrier_eV": 0.57, "hole_barrier_eV": 0.79, "hse06_band_gap_eV": 1.36, "interface_energy_J_per_m2": 1.21, "interface_energy_with_no_reservoir_J_per_m2": 1.9, "values_are": "means over the cells", "cells_without_a_result": 0, "barrier_standard_error_eV": 0.1, "barrier_standard_error_is": "from the 0.14 eV by which such a contact's cells usually scatter", "chemical_potentials_against_the_elements_eV": {"In": -0.37, "Al": -0.85, "As": -0.37, "Rh": -0.81, "Si": -0.81}, "cells": [{"contact_face": "(110)", "contact_strains_percent": [2.9, 2.5], "area_angstrom2": 98.1, "formula": "Al24As48In25Rh48Si39", "electron_barrier_eV": 0.53, "hole_barrier_eV": 0.83, "interface_energy_J_per_m2": 1.17, "rough_electron_barriers_at_the_semiconductors_upper_and_lower_faces_from_the_field_in_its_middle_eV": [0.41, 0.66], "k_mesh": [4, 2, 1], "largest_force_eV_per_angstrom": 0.088, "relaxation_settled": true, "thickest_mixed_layer_angstrom": 0.2, "contact_atoms": 87, "contact_atoms_over_3.6_angstrom_from_the_semiconductors": 49, "structure_from_the_learned_potential": {"lattice_angstrom": [[8.311, 0.0, 0.0], [0.0, 11.803, 0.0], [3.214, -3.386, 36.85]], "species": ["Si", "Si", "Si", "Si", "Si", "Si", "Si", "Si", "Si", "Rh", "Rh", "Rh", "Si", "Si", "Si", "Rh", "Rh", "Rh", "Rh", "Rh", "Rh", "Rh", "Rh", "Al", "Rh", "As", "Al", "Al", "As", "As", "As", "Al", "As", "As", "As", "In", "In", "In", "In", "As", "Al", "Al", "Al", "As", "Al", "As", "As", "As", "As", "As", "As", "As", "In", "In", "In", "In", "Al", "As", "Al", "As", "Al", "As", "Al", "As", "As", "As", "As", "As", "In", "In", "In", "In", "Al", "As", "Al", "As", "Al", "As", "Al", "As", "As", "As", "As", "As", "In", "In", "In", "In", "Al", "As", "Al", "As", "Al", "As", "Al", "As", "As", "As", "As", "As", "In", "In", "In", "In", "Al", "Al", "As", "Al", "Al", "As", "As", "As", "As", "In", "As", "In", "As", "In", "In", "In", "As", "Rh", "Rh", "Si", "Rh", "Si", "Si", "Rh", "Rh", "Rh", "Rh", "Rh", "Rh", "Si", "Si", "Si", "Rh", "Rh", "Rh", "Si", "Si", "Si", "Si", "Si", "Si", "Si", "Si", "Rh", "Rh", "Rh", "Si", "Rh", "Rh", "Rh", "Rh", "Rh", "Rh", "Rh", "Rh", "Rh", "Si", "Si", "Si", "Si", "Si", "Si", "Si", "Si", "Si", "Si", "Si", "Si", "Rh", "Rh", "Rh", "Rh", "Rh", "Rh", "Rh", "Rh", "Rh", "Rh", "Rh", "Rh"], "cartesian_positions_angstrom": [[3.618, 9.798, -15.504], [0.848, 1.914, -15.401], [6.404, 5.879, -15.432], [4.592, 3.717, -14.843], [1.87, 7.552, -14.822], [7.291, 11.56, -14.747], [7.297, 8.406, -14.398], [1.786, 4.57, -14.27], [4.578, 0.546, -14.27], [5.392, 9.827, -13.93], [8.199, 5.911, -13.856], [2.574, 1.848, -13.773], [4.568, 7.611, -13.658], [1.895, 11.356, -13.648], [7.328, 3.627, -13.554], [2.69, 9.173, -13.17], [8.192, 10.201, -13.086], [5.31, 2.45, -13.06], [5.466, 5.418, -13.019], [8.167, 1.382, -12.985], [2.597, 6.354, -12.865], [1.119, 3.851, -12.156], [6.732, 7.857, -12.113], [3.606, 4.007, -12.145], [3.951, 11.766, -12.076], [0.961, 7.999, -11.827], [5.931, 10.298, -11.661], [7.529, 5.599, -11.512], [1.944, 1.475, -11.455], [6.2, 1.086, -11.267], [4.464, 6.556, -11.047], [0.058, 11.55, -11.084], [4.143, 10.496, -9.649], [8.185, 4.56, -9.384], [4.266, 4.577, -9.31], [6.292, 8.599, -9.505], [2.1, 8.826, -9.49], [2.077, 3.149, -9.344], [6.219, 2.819, -9.276], [0.001, 10.37, -9.006], [4.146, 11.716, -7.384], [0.002, 5.923, -7.266], [4.142, 5.893, -7.23], [2.092, 7.251, -7.349], [0.033, 11.881, -7.16], [6.216, 7.236, -7.291], [2.114, 1.4, -7.344], [6.205, 1.277, -7.196], [8.311, 10.455, -5.194], [8.311, 4.554, -5.194], [4.156, 10.455, -5.194], [4.156, 4.554, -5.194], [6.233, 8.852, -5.194], [6.233, 2.951, -5.194], [2.078, 8.852, -5.194], [2.078, 2.951, -5.194], [8.311, 0.0, -3.117], [6.233, 7.249, -3.117], [8.311, 5.901, -3.117], [6.233, 1.348, -3.117], [4.156, 0.0, -3.117], [2.078, 7.249, -3.117], [4.156, 5.901, -3.117], [2.078, 1.348, -3.117], [8.311, 10.455, -1.039], [8.311, 4.554, -1.039], [4.156, 10.455, -1.039], [4.156, 4.554, -1.039], [6.233, 8.852, -1.039], [6.233, 2.951, -1.039], [2.078, 8.852, -1.039], [2.078, 2.951, -1.039], [8.311, 0.0, 1.039], [6.233, 7.249, 1.039], [8.311, 5.901, 1.039], [6.233, 1.348, 1.039], [4.156, 0.0, 1.039], [2.078, 7.249, 1.039], [4.156, 5.901, 1.039], [2.078, 1.348, 1.039], [8.311, 10.455, 3.117], [8.311, 4.554, 3.117], [4.156, 10.455, 3.117], [4.156, 4.554, 3.117], [6.233, 8.852, 3.117], [6.233, 2.951, 3.117], [2.078, 8.852, 3.117], [2.078, 2.951, 3.117], [8.311, 0.0, 5.194], [6.233, 7.249, 5.194], [8.311, 5.901, 5.194], [6.233, 1.348, 5.194], [4.156, 0.0, 5.194], [2.078, 7.249, 5.194], [4.156, 5.901, 5.194], [2.078, 1.348, 5.194], [8.306, 10.424, 7.214], [4.126, 4.546, 7.247], [4.176, 10.45, 7.288], [0.002, 4.534, 7.282], [6.225, 2.998, 7.238], [2.078, 8.87, 7.246], [2.091, 2.922, 7.295], [6.214, 8.812, 7.339], [0.137, 11.957, 9.104], [4.02, 5.894, 9.284], [1.902, 7.178, 9.248], [4.374, 11.741, 9.386], [8.153, 5.818, 9.389], [6.354, 1.435, 9.325], [2.295, 1.34, 9.392], [6.106, 7.21, 9.491], [8.115, 10.583, 11.084], [1.43, 8.485, 11.43], [3.882, 4.836, 11.597], [5.257, 10.37, 11.652], [8.19, 4.639, 11.617], [1.942, 2.615, 11.708], [7.099, 2.164, 11.745], [5.433, 7.24, 12.122], [2.54, 11.084, 12.561], [6.01, 4.574, 12.972], [0.487, 0.578, 13.101], [2.562, 6.309, 13.257], [3.286, 8.608, 13.307], [7.884, 10.214, 13.446], [5.113, 2.388, 13.525], [0.581, 5.124, 13.956], [3.27, 4.013, 13.965], [5.984, 11.958, 14.033], [0.488, 8.042, 14.011], [6.029, 8.978, 14.082], [3.233, 1.081, 14.034], [7.014, 6.523, 14.508], [1.371, 2.605, 14.609], [4.203, 10.469, 14.763], [4.6, 6.477, 14.826], [7.284, 2.639, 14.821], [1.744, 10.518, 14.859], [5.275, 4.263, 15.347], [7.965, 0.378, 15.368], [2.363, 8.233, 15.443], [2.321, 5.21, 15.81], [7.815, 9.087, 15.892], [5.043, 1.226, 15.9], [5.181, 8.127, 16.438], [7.919, 4.252, 16.435], [0.347, 6.503, 16.445], [5.833, 10.426, 16.538], [3.092, 2.586, 16.44], [2.312, 0.345, 16.49], [3.147, 7.004, 17.272], [0.304, 10.932, 17.278], [5.898, 3.037, 17.288], [5.887, 5.968, 17.295], [3.049, 9.959, 17.309], [0.338, 2.072, 17.27], [1.754, 4.541, 18.062], [7.265, 8.446, 18.107], [4.484, 0.602, 18.128], [4.13, 4.485, 18.085], [1.339, 8.419, 18.121], [6.862, 0.586, 18.082], [4.988, 10.113, 18.743], [2.299, 2.258, 18.675], [7.838, 6.161, 18.676], [5.034, 7.164, 19.142], [2.244, 11.087, 19.192], [7.826, 3.199, 19.162], [2.359, 6.162, 19.776], [7.831, 10.115, 19.798], [5.066, 2.251, 19.818], [3.058, 8.449, 19.792], [0.266, 0.574, 19.76], [5.886, 4.501, 19.753], [5.859, 8.939, 20.557], [3.052, 1.082, 20.54], [0.368, 4.996, 20.514], [0.283, 7.966, 20.563], [5.798, 11.892, 20.664], [3.118, 3.962, 20.533], [4.455, 6.441, 21.317], [1.707, 10.448, 21.406], [7.222, 2.591, 21.404]]}, "structure_relaxed_in_r2scan": {"lattice_angstrom": [[8.311, 0.0, 0.0], [0.0, 11.803, 0.0], [3.257, -3.308, 36.767]], "species": ["Si", "Si", "Si", "Si", "Si", "Si", "Si", "Si", "Si", "Rh", "Rh", "Rh", "Si", "Si", "Si", "Rh", "Rh", "Rh", "Rh", "Rh", "Rh", "Rh", "Rh", "Al", "Rh", "As", "Al", "Al", "As", "As", "As", "Al", "As", "As", "As", "In", "In", "In", "In", "As", "Al", "Al", "Al", "As", "Al", "As", "As", "As", "As", "As", "As", "As", "In", "In", "In", "In", "Al", "As", "Al", "As", "Al", "As", "Al", "As", "As", "As", "As", "As", "In", "In", "In", "In", "Al", "As", "Al", "As", "Al", "As", "Al", "As", "As", "As", "As", "As", "In", "In", "In", "In", "Al", "As", "Al", "As", "Al", "As", "Al", "As", "As", "As", "As", "As", "In", "In", "In", "In", "Al", "Al", "As", "Al", "Al", "As", "As", "As", "As", "In", "As", "In", "As", "In", "In", "In", "As", "Rh", "Rh", "Si", "Rh", "Si", "Si", "Rh", "Rh", "Rh", "Rh", "Rh", "Rh", "Si", "Si", "Si", "Rh", "Rh", "Rh", "Si", "Si", "Si", "Si", "Si", "Si", "Si", "Si", "Rh", "Rh", "Rh", "Si", "Rh", "Rh", "Rh", "Rh", "Rh", "Rh", "Rh", "Rh", "Rh", "Si", "Si", "Si", "Si", "Si", "Si", "Si", "Si", "Si", "Si", "Si", "Si", "Rh", "Rh", "Rh", "Rh", "Rh", "Rh", "Rh", "Rh", "Rh", "Rh", "Rh", "Rh"], "cartesian_positions_angstrom": [[3.604, 9.756, -15.549], [0.85, 1.888, -15.488], [6.399, 5.841, -15.481], [4.651, 3.647, -14.905], [1.849, 7.487, -14.866], [7.3, 11.522, -14.801], [7.39, 8.383, -14.465], [1.839, 4.6, -14.468], [4.585, 0.42, -14.301], [5.405, 9.823, -13.966], [8.248, 5.988, -13.985], [2.549, 1.782, -13.845], [4.611, 7.552, -13.707], [1.92, 11.3, -13.69], [7.282, 3.616, -13.629], [2.744, 9.118, -13.233], [8.172, 10.237, -13.101], [5.251, 2.372, -13.118], [5.562, 5.352, -13.076], [8.192, 1.4, -13.066], [2.566, 6.348, -12.89], [1.11, 3.864, -12.408], [6.791, 7.865, -12.189], [3.614, 4.007, -12.245], [3.858, 11.717, -12.071], [1.031, 7.971, -11.801], [5.93, 10.325, -11.687], [7.65, 5.608, -11.604], [1.923, 1.555, -11.493], [6.22, 1.136, -11.263], [4.436, 6.448, -11.088], [0.034, 11.602, -11.09], [4.169, 10.487, -9.644], [8.208, 4.61, -9.388], [4.244, 4.545, -9.284], [6.3, 8.552, -9.574], [2.11, 8.847, -9.46], [2.046, 3.129, -9.332], [6.268, 2.861, -9.278], [-0.003, 10.357, -9.036], [4.161, 11.727, -7.402], [-0.034, 5.932, -7.268], [4.13, 5.904, -7.236], [2.069, 7.256, -7.328], [0.036, 11.866, -7.184], [6.194, 7.265, -7.294], [2.12, 1.39, -7.32], [6.22, 1.3, -7.206], [8.311, 10.455, -5.194], [8.311, 4.554, -5.194], [4.156, 10.455, -5.194], [4.156, 4.554, -5.194], [6.233, 8.852, -5.194], [6.233, 2.951, -5.194], [2.078, 8.852, -5.194], [2.078, 2.951, -5.194], [8.311, 0.0, -3.117], [6.233, 7.249, -3.117], [8.311, 5.901, -3.117], [6.233, 1.348, -3.117], [4.156, 0.0, -3.117], [2.078, 7.249, -3.117], [4.156, 5.901, -3.117], [2.078, 1.348, -3.117], [8.311, 10.455, -1.039], [8.311, 4.554, -1.039], [4.156, 10.455, -1.039], [4.156, 4.554, -1.039], [6.233, 8.852, -1.039], [6.233, 2.951, -1.039], [2.078, 8.852, -1.039], [2.078, 2.951, -1.039], [8.311, 0.0, 1.039], [6.233, 7.249, 1.039], [8.311, 5.901, 1.039], [6.233, 1.348, 1.039], [4.156, 0.0, 1.039], [2.078, 7.249, 1.039], [4.156, 5.901, 1.039], [2.078, 1.348, 1.039], [8.311, 10.455, 3.117], [8.311, 4.554, 3.117], [4.156, 10.455, 3.117], [4.156, 4.554, 3.117], [6.233, 8.852, 3.117], [6.233, 2.951, 3.117], [2.078, 8.852, 3.117], [2.078, 2.951, 3.117], [8.311, 0.0, 5.194], [6.233, 7.249, 5.194], [8.311, 5.901, 5.194], [6.233, 1.348, 5.194], [4.156, 0.0, 5.194], [2.078, 7.249, 5.194], [4.156, 5.901, 5.194], [2.078, 1.348, 5.194], [8.287, 10.422, 7.218], [4.121, 4.547, 7.234], [4.16, 10.441, 7.28], [-0.0, 4.54, 7.283], [6.224, 3.003, 7.242], [2.058, 8.867, 7.254], [2.088, 2.928, 7.298], [6.196, 8.797, 7.358], [0.138, 11.986, 9.094], [4.013, 5.886, 9.277], [1.898, 7.165, 9.255], [4.383, 11.734, 9.386], [8.126, 5.805, 9.416], [6.35, 1.448, 9.327], [2.298, 1.361, 9.402], [6.084, 7.212, 9.524], [8.191, 10.635, 11.09], [1.315, 8.415, 11.442], [3.848, 4.872, 11.599], [5.29, 10.366, 11.646], [8.116, 4.603, 11.655], [1.832, 2.613, 11.732], [7.048, 2.072, 11.815], [5.417, 7.213, 12.197], [2.522, 11.014, 12.544], [5.937, 4.52, 12.955], [0.512, 0.574, 13.146], [2.508, 6.283, 13.261], [3.241, 8.606, 13.314], [7.85, 10.178, 13.432], [5.025, 2.332, 13.517], [0.525, 5.061, 14.021], [3.201, 3.947, 13.873], [5.97, 11.935, 13.92], [0.455, 7.961, 13.943], [6.02, 8.938, 14.126], [3.227, 0.959, 14.119], [6.97, 6.483, 14.614], [1.326, 2.534, 14.662], [4.194, 10.444, 14.779], [4.5, 6.411, 14.816], [7.163, 2.637, 14.805], [1.641, 10.439, 14.856], [5.22, 4.172, 15.374], [7.909, 0.294, 15.395], [2.338, 8.101, 15.443], [2.362, 5.173, 15.774], [7.884, 9.08, 15.857], [5.126, 1.201, 15.883], [5.158, 8.138, 16.41], [7.92, 4.262, 16.404], [0.446, 6.612, 16.387], [5.966, 10.571, 16.452], [3.198, 2.664, 16.391], [2.352, 0.31, 16.454], [3.229, 6.877, 17.366], [0.432, 10.818, 17.383], [5.983, 2.921, 17.391], [5.99, 5.854, 17.115], [3.187, 9.807, 17.112], [0.422, 1.972, 17.073], [1.614, 4.508, 17.963], [7.145, 8.404, 18.007], [4.367, 0.525, 18.04], [4.143, 4.479, 18.015], [1.365, 8.422, 18.067], [6.893, 0.571, 18.05], [5.093, 10.041, 18.659], [2.323, 2.204, 18.613], [7.889, 6.121, 18.613], [5.117, 7.099, 19.062], [2.351, 11.05, 19.082], [7.9, 3.169, 19.08], [2.378, 6.194, 19.677], [7.906, 10.123, 19.704], [5.134, 2.252, 19.679], [3.194, 8.583, 19.704], [0.413, 0.73, 19.65], [5.983, 4.616, 19.684], [5.997, 8.825, 20.554], [3.201, 1.015, 20.542], [0.454, 4.931, 20.514], [0.416, 7.886, 20.333], [5.957, 11.8, 20.41], [3.189, 3.903, 20.259], [4.376, 6.408, 21.229], [1.674, 10.454, 21.296], [7.164, 2.559, 21.33]]}}, {"contact_face": "(110)", "contact_strains_percent": [2.9, 2.5], "area_angstrom2": 98.1, "formula": "Al28As49In24Rh58Si48", "electron_barrier_eV": 0.6, "hole_barrier_eV": 0.76, "interface_energy_J_per_m2": 1.25, "k_mesh": [4, 2, 1], "largest_force_eV_per_angstrom": 0.05, "relaxation_settled": true, "thickest_mixed_layer_angstrom": 1.7, "contact_atoms": 106, "contact_atoms_over_3.6_angstrom_from_the_semiconductors": 63, "structure_from_the_learned_potential": {"lattice_angstrom": [[8.311, 0.0, 0.0], [0.0, 11.803, 0.0], [-2.075, 1.867, 40.152]], "species": ["Rh", "Rh", "Rh", "Si", "Si", "Si", "Si", "Si", "Si", "Si", "Si", "Si", "Si", "Si", "Rh", "Rh", "Rh", "Si", "Rh", "Rh", "Rh", "Rh", "Rh", "Rh", "Rh", "Al", "Al", "As", "Al", "As", "Al", "As", "As", "As", "As", "As", "As", "In", "In", "In", "In", "Al", "Al", "Al", "Al", "As", "As", "As", "As", "As", "As", "As", "As", "In", "In", "In", "In", "Al", "As", "Al", "As", "Al", "As", "Al", "As", "As", "As", "As", "As", "In", "In", "In", "In", "Al", "As", "Al", "As", "Al", "As", "Al", "As", "As", "As", "As", "As", "In", "In", "In", "In", "Al", "As", "Al", "As", "Al", "As", "Al", "As", "As", "As", "As", "In", "As", "In", "In", "In", "Al", "Al", "As", "As", "Al", "As", "Al", "As", "As", "As", "In", "As", "In", "As", "In", "Al", "In", "As", "Rh", "Rh", "Al", "Rh", "Al", "Si", "Rh", "Rh", "Rh", "Rh", "Rh", "Rh", "Si", "Al", "Si", "Rh", "Rh", "Rh", "Si", "Si", "Si", "Si", "Si", "Si", "Si", "Si", "Si", "Rh", "Rh", "Rh", "Rh", "Rh", "Rh", "Rh", "Rh", "Rh", "Rh", "Rh", "Rh", "Si", "Si", "Si", "Si", "Si", "Si", "Si", "Si", "Si", "Si", "Si", "Si", "Rh", "Rh", "Rh", "Rh", "Rh", "Rh", "Rh", "Rh", "Rh", "Rh", "Rh", "Rh", "Si", "Si", "Si", "Si", "Si", "Si", "Si", "Si", "Si", "Si", "Si", "Si", "Rh", "Rh", "Rh", "Rh", "Rh", "Rh", "Rh", "Rh", "Rh"], "cartesian_positions_angstrom": [[1.438, 6.951, -15.503], [4.19, 3.029, -15.485], [7.085, 10.796, -15.419], [1.792, 3.041, -15.351], [7.343, 6.924, -15.352], [4.651, 10.886, -15.316], [0.844, 9.22, -14.81], [6.482, 1.35, -14.744], [3.611, 5.258, -14.782], [3.715, 8.2, -14.331], [0.868, 0.256, -14.343], [6.317, 4.418, -14.209], [0.836, 5.301, -13.839], [3.632, 1.353, -13.775], [8.227, 3.044, -13.76], [2.875, 10.924, -13.7], [5.54, 6.634, -13.7], [6.45, 9.232, -13.526], [8.231, 7.509, -13.143], [5.682, 11.498, -13.102], [2.692, 3.449, -13.083], [5.478, 2.614, -13.022], [2.729, 6.466, -12.979], [0.162, 10.372, -12.865], [4.425, 8.917, -12.273], [8.029, 1.035, -12.093], [4.476, 4.873, -11.997], [1.857, 8.697, -12.03], [0.768, 3.952, -11.625], [6.357, 7.353, -11.542], [3.811, 11.469, -11.418], [2.093, 1.682, -11.295], [5.821, 1.256, -11.04], [8.188, 10.658, -9.648], [4.308, 4.68, -9.407], [0.128, 4.509, -9.334], [3.948, 10.395, -9.226], [6.173, 9.024, -9.362], [1.786, 8.924, -9.279], [6.303, 3.024, -9.103], [2.318, 3.024, -9.043], [8.277, 11.706, -7.367], [4.221, 5.941, -7.3], [0.01, 5.934, -7.281], [4.135, 11.799, -7.226], [6.268, 7.31, -7.332], [2.085, 7.23, -7.31], [6.235, 1.28, -7.189], [2.051, 1.263, -7.185], [8.311, 10.455, -5.194], [8.311, 4.554, -5.194], [4.156, 10.455, -5.194], [4.156, 4.554, -5.194], [6.233, 8.852, -5.194], [6.233, 2.951, -5.194], [2.078, 8.852, -5.194], [2.078, 2.951, -5.194], [8.311, 0.0, -3.117], [6.233, 7.249, -3.117], [8.311, 5.901, -3.117], [6.233, 1.348, -3.117], [4.156, 0.0, -3.117], [2.078, 7.249, -3.117], [4.156, 5.901, -3.117], [2.078, 1.348, -3.117], [8.311, 10.455, -1.039], [8.311, 4.554, -1.039], [4.156, 10.455, -1.039], [4.156, 4.554, -1.039], [6.233, 8.852, -1.039], [6.233, 2.951, -1.039], [2.078, 8.852, -1.039], [2.078, 2.951, -1.039], [8.311, 0.0, 1.039], [6.233, 7.249, 1.039], [8.311, 5.901, 1.039], [6.233, 1.348, 1.039], [4.156, 0.0, 1.039], [2.078, 7.249, 1.039], [4.156, 5.901, 1.039], [2.078, 1.348, 1.039], [8.311, 10.455, 3.117], [8.311, 4.554, 3.117], [4.156, 10.455, 3.117], [4.156, 4.554, 3.117], [6.233, 8.852, 3.117], [6.233, 2.951, 3.117], [2.078, 8.852, 3.117], [2.078, 2.951, 3.117], [8.311, 0.0, 5.194], [6.233, 7.249, 5.194], [8.311, 5.901, 5.194], [6.233, 1.348, 5.194], [4.156, 0.0, 5.194], [2.078, 7.249, 5.194], [4.156, 5.901, 5.194], [2.078, 1.348, 5.194], [4.191, 10.296, 7.128], [-0.002, 10.342, 7.199], [8.264, 4.588, 7.286], [2.104, 3.127, 7.162], [4.165, 4.696, 7.334], [6.165, 3.03, 7.232], [6.256, 8.717, 7.341], [2.081, 8.731, 7.436], [4.224, 11.814, 8.987], [-0.008, 11.956, 9.0], [2.15, 1.322, 9.029], [6.216, 1.46, 9.312], [8.281, 5.802, 9.443], [6.242, 7.228, 9.537], [4.167, 5.762, 9.627], [2.034, 7.068, 9.69], [3.878, 10.36, 10.948], [7.952, 11.154, 11.222], [6.206, 9.13, 11.453], [4.329, 3.854, 11.452], [2.719, 1.426, 11.534], [8.203, 4.46, 11.648], [6.62, 2.014, 11.987], [1.669, 7.091, 12.201], [1.574, 10.046, 12.349], [4.37, 6.324, 12.538], [6.172, 4.694, 13.089], [0.535, 0.897, 13.172], [4.357, 11.065, 13.29], [3.51, 8.511, 13.351], [7.042, 7.058, 13.37], [1.341, 3.137, 13.379], [3.375, 4.393, 13.808], [0.677, 5.429, 13.896], [3.308, 1.499, 14.091], [6.161, 9.253, 14.138], [0.714, 8.313, 14.227], [6.123, 0.656, 14.275], [5.205, 2.901, 14.644], [8.018, 10.773, 14.753], [2.526, 6.793, 14.832], [2.272, 10.742, 14.923], [7.727, 2.981, 14.918], [4.946, 6.704, 14.959], [6.994, 5.173, 15.394], [1.372, 1.138, 15.393], [4.265, 9.124, 15.514], [1.504, 4.234, 15.88], [4.271, 12.052, 15.879], [7.174, 8.125, 15.915], [1.458, 9.11, 16.487], [4.349, 5.161, 16.605], [7.037, 1.212, 16.482], [0.806, 6.708, 16.537], [3.514, 3.038, 16.436], [6.185, 10.72, 16.602], [6.331, 6.33, 17.393], [0.757, 2.387, 17.347], [3.425, 10.277, 17.457], [3.565, 7.346, 17.365], [6.312, 3.376, 17.362], [0.691, 11.28, 17.33], [7.724, 8.782, 18.142], [2.166, 4.842, 18.189], [4.806, 0.961, 18.124], [5.299, 8.851, 18.162], [8.083, 4.844, 18.149], [2.471, 0.91, 18.148], [4.308, 3.229, 18.702], [7.084, 11.067, 18.749], [1.601, 7.136, 18.751], [4.347, 6.137, 19.234], [7.102, 2.238, 19.235], [1.549, 10.07, 19.2], [7.071, 7.119, 19.793], [1.547, 3.171, 19.817], [4.274, 11.064, 19.793], [6.321, 4.854, 19.845], [0.744, 0.935, 19.844], [3.53, 8.778, 19.855], [3.534, 4.329, 20.642], [6.267, 0.439, 20.595], [0.737, 8.276, 20.618], [0.793, 5.34, 20.637], [3.527, 1.398, 20.671], [6.301, 9.303, 20.597], [4.92, 6.822, 21.451], [7.679, 2.881, 21.487], [2.112, 10.735, 21.455], [2.526, 6.85, 21.471], [5.298, 2.893, 21.466], [8.052, 10.788, 21.431], [1.583, 1.212, 22.08], [4.346, 9.121, 22.072], [7.145, 5.185, 22.068], [1.571, 4.139, 22.501], [4.317, 12.046, 22.548], [7.078, 8.116, 22.476], [4.283, 5.176, 23.153], [7.089, 1.212, 23.153], [1.537, 9.085, 23.127], [3.572, 2.896, 23.147], [6.296, 10.765, 23.058], [0.734, 6.838, 23.083], [0.78, 2.358, 23.944], [3.522, 10.257, 23.992], [6.26, 6.346, 23.921], [6.347, 3.398, 23.956], [0.774, 11.251, 23.959], [3.504, 7.369, 23.864]]}, "structure_relaxed_in_r2scan": {"lattice_angstrom": [[8.311, 0.0, 0.0], [0.0, 11.803, 0.0], [-1.998, 1.81, 40.067]], "species": ["Rh", "Rh", "Rh", "Si", "Si", "Si", "Si", "Si", "Si", "Si", "Si", "Si", "Si", "Si", "Rh", "Rh", "Rh", "Si", "Rh", "Rh", "Rh", "Rh", "Rh", "Rh", "Rh", "Al", "Al", "As", "Al", "As", "Al", "As", "As", "As", "As", "As", "As", "In", "In", "In", "In", "Al", "Al", "Al", "Al", "As", "As", "As", "As", "As", "As", "As", "As", "In", "In", "In", "In", "Al", "As", "Al", "As", "Al", "As", "Al", "As", "As", "As", "As", "As", "In", "In", "In", "In", "Al", "As", "Al", "As", "Al", "As", "Al", "As", "As", "As", "As", "As", "In", "In", "In", "In", "Al", "As", "Al", "As", "Al", "As", "Al", "As", "As", "As", "As", "In", "As", "In", "In", "In", "Al", "Al", "As", "As", "Al", "As", "Al", "As", "As", "As", "In", "As", "In", "As", "In", "Al", "In", "As", "Rh", "Rh", "Al", "Rh", "Al", "Si", "Rh", "Rh", "Rh", "Rh", "Rh", "Rh", "Si", "Al", "Si", "Rh", "Rh", "Rh", "Si", "Si", "Si", "Si", "Si", "Si", "Si", "Si", "Si", "Rh", "Rh", "Rh", "Rh", "Rh", "Rh", "Rh", "Rh", "Rh", "Rh", "Rh", "Rh", "Si", "Si", "Si", "Si", "Si", "Si", "Si", "Si", "Si", "Si", "Si", "Si", "Rh", "Rh", "Rh", "Rh", "Rh", "Rh", "Rh", "Rh", "Rh", "Rh", "Rh", "Rh", "Si", "Si", "Si", "Si", "Si", "Si", "Si", "Si", "Si", "Si", "Si", "Si", "Rh", "Rh", "Rh", "Rh", "Rh", "Rh", "Rh", "Rh", "Rh"], "cartesian_positions_angstrom": [[1.449, 7.037, -15.505], [4.165, 3.047, -15.536], [7.109, 10.884, -15.512], [1.713, 3.052, -15.434], [7.26, 6.959, -15.426], [4.562, 10.905, -15.398], [0.75, 9.298, -14.908], [6.422, 1.368, -14.819], [3.528, 5.246, -14.803], [3.572, 8.209, -14.408], [0.75, 0.338, -14.43], [6.269, 4.434, -14.292], [0.721, 5.355, -13.89], [3.61, 1.324, -13.878], [8.219, 3.042, -13.806], [2.772, 10.902, -13.763], [5.448, 6.606, -13.687], [6.352, 9.278, -13.747], [8.134, 7.542, -13.232], [5.54, 11.512, -13.232], [2.68, 3.401, -13.158], [5.449, 2.628, -13.114], [2.644, 6.439, -13.006], [0.063, 10.372, -12.964], [4.355, 8.977, -12.378], [8.16, 1.088, -12.128], [4.424, 4.829, -12.068], [1.792, 8.762, -12.091], [0.778, 4.019, -11.711], [6.266, 7.594, -11.646], [3.839, 11.523, -11.438], [2.154, 1.653, -11.312], [5.96, 1.271, -11.152], [8.22, 10.66, -9.578], [4.323, 4.696, -9.441], [0.102, 4.54, -9.401], [4.016, 10.407, -9.246], [6.237, 9.012, -9.275], [1.854, 8.949, -9.312], [6.294, 2.997, -9.172], [2.307, 3.05, -9.1], [8.282, 11.724, -7.339], [4.217, 5.923, -7.31], [0.046, 5.908, -7.296], [4.134, 11.81, -7.235], [6.285, 7.269, -7.304], [2.102, 7.243, -7.331], [6.232, 1.304, -7.206], [2.054, 1.302, -7.208], [8.311, 10.455, -5.194], [8.311, 4.554, -5.194], [4.156, 10.455, -5.194], [4.156, 4.554, -5.194], [6.233, 8.852, -5.194], [6.233, 2.951, -5.194], [2.078, 8.852, -5.194], [2.078, 2.951, -5.194], [8.311, 0.0, -3.117], [6.233, 7.249, -3.117], [8.311, 5.901, -3.117], [6.233, 1.348, -3.117], [4.156, 0.0, -3.117], [2.078, 7.249, -3.117], [4.156, 5.901, -3.117], [2.078, 1.348, -3.117], [8.311, 10.455, -1.039], [8.311, 4.554, -1.039], [4.156, 10.455, -1.039], [4.156, 4.554, -1.039], [6.233, 8.852, -1.039], [6.233, 2.951, -1.039], [2.078, 8.852, -1.039], [2.078, 2.951, -1.039], [8.311, 0.0, 1.039], [6.233, 7.249, 1.039], [8.311, 5.901, 1.039], [6.233, 1.348, 1.039], [4.156, 0.0, 1.039], [2.078, 7.249, 1.039], [4.156, 5.901, 1.039], [2.078, 1.348, 1.039], [8.311, 10.455, 3.117], [8.311, 4.554, 3.117], [4.156, 10.455, 3.117], [4.156, 4.554, 3.117], [6.233, 8.852, 3.117], [6.233, 2.951, 3.117], [2.078, 8.852, 3.117], [2.078, 2.951, 3.117], [8.311, 0.0, 5.194], [6.233, 7.249, 5.194], [8.311, 5.901, 5.194], [6.233, 1.348, 5.194], [4.156, 0.0, 5.194], [2.078, 7.249, 5.194], [4.156, 5.901, 5.194], [2.078, 1.348, 5.194], [4.202, 10.29, 7.129], [0.015, 10.337, 7.193], [8.278, 4.579, 7.283], [2.129, 3.128, 7.171], [4.186, 4.697, 7.336], [6.18, 3.019, 7.249], [6.268, 8.712, 7.348], [2.095, 8.729, 7.442], [4.279, 11.798, 9.008], [0.023, 11.97, 8.991], [2.198, 1.313, 9.019], [6.248, 1.471, 9.338], [8.299, 5.807, 9.439], [6.255, 7.223, 9.54], [4.174, 5.775, 9.633], [2.043, 7.097, 9.693], [3.919, 10.308, 10.931], [8.023, 11.119, 11.19], [6.282, 9.127, 11.46], [4.351, 3.918, 11.514], [2.748, 1.412, 11.535], [8.304, 4.455, 11.662], [6.665, 1.976, 12.058], [1.636, 7.087, 12.23], [1.606, 10.027, 12.376], [4.456, 6.319, 12.591], [6.27, 4.622, 13.084], [0.555, 0.86, 13.173], [4.343, 11.047, 13.283], [3.497, 8.465, 13.382], [7.072, 7.022, 13.347], [1.405, 3.085, 13.429], [3.457, 4.341, 13.881], [0.723, 5.371, 13.891], [3.304, 1.497, 14.101], [6.137, 9.199, 14.125], [0.688, 8.282, 14.269], [6.108, 0.598, 14.309], [5.229, 2.853, 14.743], [8.011, 10.74, 14.783], [2.521, 6.778, 14.866], [2.305, 10.73, 14.918], [7.766, 2.928, 14.928], [5.022, 6.64, 14.975], [7.028, 5.176, 15.47], [1.352, 1.164, 15.424], [4.25, 9.125, 15.546], [1.448, 4.183, 15.927], [4.279, 12.038, 15.882], [7.104, 8.108, 15.928], [1.482, 9.072, 16.496], [4.314, 5.117, 16.628], [7.036, 1.162, 16.511], [0.661, 6.549, 16.49], [3.44, 2.939, 16.447], [6.156, 10.599, 16.591], [6.201, 6.42, 17.521], [0.688, 2.433, 17.469], [3.385, 10.344, 17.516], [3.419, 7.412, 17.184], [6.249, 3.456, 17.24], [0.668, 11.337, 17.225], [7.872, 8.758, 18.104], [2.263, 4.865, 18.172], [4.948, 0.961, 18.088], [5.281, 8.796, 18.129], [8.051, 4.848, 18.14], [2.498, 0.929, 18.136], [4.292, 3.246, 18.719], [7.079, 11.065, 18.739], [1.516, 7.174, 18.72], [4.264, 6.18, 19.18], [7.063, 2.225, 19.162], [1.512, 10.101, 19.175], [7.038, 7.087, 19.773], [1.507, 3.139, 19.769], [4.286, 11.028, 19.75], [6.185, 4.701, 19.8], [0.664, 0.728, 19.806], [3.427, 8.608, 19.774], [3.421, 4.424, 20.717], [6.196, 0.505, 20.665], [0.653, 8.375, 20.698], [0.658, 5.439, 20.452], [3.439, 1.504, 20.45], [6.217, 9.358, 20.4], [5.007, 6.845, 21.394], [7.825, 2.886, 21.372], [2.323, 10.732, 21.413], [2.494, 6.814, 21.387], [5.289, 2.894, 21.377], [8.071, 10.746, 21.365], [1.568, 1.223, 21.996], [4.302, 9.158, 21.989], [7.08, 5.207, 21.988], [1.513, 4.143, 22.366], [4.279, 12.051, 22.39], [7.028, 8.145, 22.382], [4.244, 5.134, 23.034], [7.052, 1.173, 22.996], [1.517, 9.048, 23.02], [3.47, 2.738, 23.032], [6.2, 10.586, 22.947], [0.648, 6.721, 23.01], [0.684, 2.369, 23.902], [3.452, 10.313, 24.048], [6.171, 6.411, 23.904], [6.251, 3.48, 23.684], [0.706, 11.304, 23.727], [3.427, 7.428, 23.706]]}}], "notes_on_the_results": {"notes": ["in 1 of its 2 cells the two crystals have mixed, so the interface isn't abrupt: the barrier there is that of the mixed layer found, and not of the contact's own crystal and face, and the interface energy includes the heat of that reaction, as far as this thin cell and short search let it go", "the search could add or remove atoms at the chemical potentials given, as if from a reservoir, and the interface energy includes what that gained; had the two crystals been their only source, with pure elements left over or the alloy's proportions shifted, the same cells would give 1.90 J/m², or less if those elements reacted in turn"]}, "run_times": ["structure search with the learned potential PET-MAD, 2 runs (184 to 207 atoms): 1,036 to 1,339 s each on 16 vCPUs (AMD EPYC).", "r²SCAN relaxation in our DFT code, 2 runs (184 to 207 atoms): 545 to 1,433 s each on 16 vCPUs (AMD EPYC, Intel Xeon).", "r²SCAN single point in our DFT code (184 atoms): 914 s on 16 vCPUs (AMD EPYC).", "r²SCAN single point in our DFT code (207 atoms): 144 s on 60 vCPUs (AMD EPYC)."]}